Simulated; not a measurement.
{"formula": "YTe3", "space_group": "Cmcm", "property": "surface energy and work function", "of": {"face": "(0 1 0)", "termination": "2 Te, with Y at 2.51 Å beneath it as cut"}, "method": {"name": "r²SCAN+rVV10 on a slab", "program": "dft", "known_error": "In our r²SCAN tests, work functions were 0.2 eV too low on average and up to 0.7 (37 faces of 16 crystals), and five elements' mean surface energies within 21% of measurement; compounds' are untested."}, "notes": ["The surface stress is rough: in our test on one face of a metal, it went from 0.8 to 1.9 N/m with the mesh and the thickness.", "Layers, chains or molecules can stay where the learned potential left them, with forces under the limit, so the outer atoms' moves are unsure.", "The cut breaks no bond between nearest neighbours.", "The slab is bare and stoichiometric. A learned potential (PET-OMat) chose its cut and starting positions, from which r²SCAN+rVV10 relaxed it. A reconstruction may have been missed, and no other thickness was tried.", "The values leave out spin–orbit coupling."], "structure": {"cell": {"a": 4.271, "b": 25.746, "c": 4.363}, "sites": [["Y", "4c", 0, 0.1702, 0.25], ["Te", "4c", 0, 0.2942, 0.25], ["Te", "4c", 0, 0.5726, 0.25], ["Te", "4c", 0, 0.9272, 0.25]], "relaxed_in": "r²SCAN+rVV10", "starting_structure": "a calculated one from the Materials Project", "slab": {"atoms": 8, "thickness_A": 12.9, "surface_cell": {"a": 4.27, "b": 4.36, "gamma": 90.0}}}, "values": {"surface_energy_J_per_m2": 0.19, "cleavage_energy_meV_per_A2": 23.3, "work_function_eV": 4.98, "tensile_surface_stress_averaged_over_directions_N_per_m": 0.0, "outer_atoms_move_out_from_slab_middle_A": {"Te": 0.01}}, "ground_state": {"method": "r²SCAN+rVV10", "program": "dft", "energy_above_hull_meV_per_atom": 0, "magnetic_order": "none"}, "run_times": {"this_property": ["The learned potential PET-OMat, first guess at the structure, which DFT may not use (8 atoms): 10 s on 4 vCPUs (AMD EPYC).", "The learned potential PET-OMat, screening and relaxations of candidate slabs (at most 112 atoms, 14 faces): 2.7 min on 16 vCPUs (AMD EPYC).", "r²SCAN+rVV10 relaxation in a fixed cell (8 atoms, 81 k-points, cell with vacuum, 3 steps): 10 s on 16 vCPUs (AMD EPYC).", "r²SCAN+rVV10 single point (8 atoms, 169 k-points, cell with vacuum): 32 s on 4 vCPUs (AMD EPYC).", "r²SCAN+rVV10 single point (8 atoms, 1,014 k-points): 23 s on 16 vCPUs (AMD EPYC).", "Together these used 55 vCPU-minutes."]}}